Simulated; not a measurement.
{"formula": "Rb2CuRhCl6", "space_group": "Fm-3m", "property": "spin–orbit splittings at the band edges", "method": {"name": "r²SCAN with spin–orbit coupling", "program": "dft", "known_error": "In our tests on 11 semiconductors with no atom heavier than tellurium, r²SCAN's split-off energies were typically 5% under the measured ones (in Carrier and Wei, arXiv:cond-mat/0403409), while its gaps are usually too narrow, and its spin splittings have had only one test against measurement (Sakano et al., arXiv:1205.3005)."}, "notes": ["The bands, and so the gap, were made self-consistent with spin–orbit coupling, with no atom moved.", "The crystal has an inversion, which with time reversal keeps every level twofold, so no band's spins are split.", "The remaining notes are on the crystal's structure and ground state.", "r²SCAN binds monovalent Cu in halides too weakly against divalent Cu and the metal, by 0.3 to 0.5 eV for each Cu atom in our tests against measurement. So it makes the real CuCl, CuBr and CuI unstable, and halides with less Cu too stable.", "r²SCAN puts Cu's and Ag's filled d levels too high, so such a compound's gap is typically 1 to 2 eV too narrow, and can close."], "structure": {"cell": {"a": 9.756}, "sites": [["Rb", "8c", 0.25, 0.25, 0.25], ["Cu", "4a", 0, 0, 0], ["Rh", "4b", 0.5, 0.5, 0.5], ["Cl", "24e", 0.2544, 0, 0]], "relaxed_in": "r²SCAN", "starting_structure": "a calculated one from the Alexandria database"}, "values": {"r²SCAN_gap_without_the_coupling_eV": 0.58, "r²SCAN_gap_with_the_coupling_eV": 0.57, "valence_top_at": "L", "conduction_bottom_at": "X", "valence_spin_splitting_meV": 0, "valence_spin_splitting_coefficient_α_eV_Å": 0, "conduction_spin_splitting_meV": 0, "conduction_spin_splitting_coefficient_α_eV_Å": 0}, "ground_state": {"method": "r²SCAN", "program": "dft", "energy_above_hull_meV_per_atom": 16, "magnetic_order": "none"}, "notes_on_the_results": {"notes": ["Without the coupling, neither edge is a threefold level that lies clear of the other bands, so no split-off energy is given."]}, "run_times": {"this_property": ["r²SCAN+SOC single point with band energies (10 atoms, 4×4×4 k-mesh, with a search for the band edges over many further k-points): 8 s on 16 vCPUs (AMD EPYC)."]}}